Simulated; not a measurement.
{"formula": "ZnInGaO4", "space_group": "R3m", "property": "point defect", "of": {"defect": "interstitial Cr"}, "method": {"name": "HSE06 supercell at one k-point, with the atoms relaxed from where r²SCAN left them after a search in PBEsol, and corrected for its size", "program": "VASP 6.6.1, with our DFT code for the band gap and the permittivities, and pydefect 0.10.1 for the correction", "known_error": "Twelve levels of V to Ni in five semiconductors, none an oxide or halide, lay 0.2 eV too near the valence band on average and up to 0.75; those tests had no relaxation in the hybrid. This method failed a later check on impurities of many sorts, though it would have passed without the cases in Ge. It missed 11 of 52 measured levels, and we allowed at most a fifth. With each missed one put at a band edge, it was off by 17% of the gap on average, and a guess of mid-gap by 24%. That leaves out 54 more, which it hadn't settled or hadn't been run for. Of the 33 in hosts other than Ge it missed 2, and was off by 9%, against that guess's 24%."}, "notes": ["Charges from +6 to +2 were calculated, in a supercell of 63 atoms whose images lie 9.9 Å apart. There, at one mean-value k-point, away from Γ, VASP relaxed 49 defect structures with PBEsol, and then, with r²SCAN, the best at each charge that the defect held. A relaxation stops, often at its first step in the second functional, once it is predicted to gain under 4 meV more in the first or 8 meV in the second, and that gain is counted. One that runs out of steps may have up to 50 meV left. The size correction (after Kumagai and Oba) uses a static permittivity of 9.4 to 13.0 by axis.", "Where Cr has a partly filled d or f shell, its levels are less sure, since its starting structures and spins come from semilocal functionals, and a hybrid too can misplace such a shell.", "Only its likeliest places were calculated, so a lower one may have been missed. Only the nearest neighbours are listed, so longer bonds may be left out.", "The remaining notes are on the crystal's structure and ground state.", "The gap of an oxide of Zn, Cd, In or tetravalent Sn in r²SCAN is often half the real one."], "caution": "Some of these results are doubtful; see the notes after them.", "values": {"host_band_gap_eV": 3.03, "stable_charges": null, "transition_levels": [{"charges": "+3/+2", "above_valence_band_eV": null, "below_conduction_band_eV": null}, {"charges": "+2/+1", "above_valence_band_eV": null, "below_conduction_band_eV": null}, {"charges": "+1/0", "above_valence_band_eV": null, "below_conduction_band_eV": null}]}, "structure": {"cell": {"a": 3.311, "c": 25.764}, "sites": [["Zn", "3a", 0, 0, 0], ["In", "3a", 0, 0, 0.2157], ["Ga", "3a", 0, 0, 0.4316], ["O", "3a", 0, 0, 0.0977], ["O", "3a", 0, 0, 0.3553], ["O", "3a", 0, 0, 0.5074], ["O", "3a", 0, 0, 0.9235]], "relaxed_in": "r²SCAN", "starting_structure": "a calculated one from the Materials Project"}, "ground_state": {"method": "r²SCAN", "program": "our DFT code", "energy_above_hull_meV_per_atom": 22, "magnetic_order": "none"}, "notes_on_the_results": {"notes": ["VASP then relaxed the perfect cell and seven of the defect's structures in HSE06, on the same lattice. The perfect cell's atoms moved by up to 0.02 Å, which gained 0.02 eV, and the defect's structures were given the same moves beforehand. The valence-band top is the perfect cell's highest level, moved by r²SCAN's step from its k-point to the true top. The gap of 3.03 eV is HSE06's by our DFT code on r²SCAN's structure, plus the 0.02 eV by which relaxing widened it at the cell's k-point.", "With r²SCAN, VASP also ran the states that are stable or nearly so in a larger supercell, of 175 atoms whose images lie 12.8 Å apart, but not every run there finished and came to rest. So they all keep the first cell's energies.", "As the Fermi level rises through the gap, the defect's charge seems to go from +3 to +2, then +1, then 0. (+3/+2) isn't settled: at a charge of +2, a further electron may well be held like the one before it, but this method can't show by how much. (+2/+1) isn't settled: at a charge of +2, a further electron may well be held like the one before it, but this method can't show by how much. (+1/0) isn't settled: at a charge of +1, a further electron may well be held like the one before it, but this method can't show by how much. It isn't known whether the defect can turn negative.", "Counting from the valence-band top, the study from r²SCAN's energies, in HSE06's gap of 3.01 eV on r²SCAN's structure, has (+3/+2) not settled; (+2/+1) not settled; (+1/0) not settled. Not all of that study's levels are settled.", "At a charge of +3, with three unpaired electrons and 97% of the atoms' spin on one Cr, it has 6 O at 1.98 to 2.10 Å.", "The defect's own relaxation in HSE06 gained 0.16 eV at +6, 0.10 eV at +5, 0.09 eV at +4, 0.04 eV at +3 and 0.07 eV at +2.", "These further numbers aren't settled. Another state at a charge of +2 isn't counted, since some of the charge is in a band. Another state at a charge of +6 isn't counted, since a carrier is held only weakly or loosely, and a distortion that wasn't calculated might trap it. If they are counted, then by HSE06's own states, at +6, +5, +4, +3 and +2, (+3/+2) lies 0.11 eV below the conduction-band bottom, and the uncounted state at a charge of +6 misses being stable by 1.36 eV. The energy of so spread an electron depends on the cell. At its one k-point, the perfect crystal's lowest empty level lies 0.98 eV above the conduction-band bottom, and the electron gains up to 0.18 eV by exchange with itself. The energy of so spread a hole depends on the cell. At its one k-point, the perfect crystal's highest filled level lies 0.14 eV below the valence-band top, and the hole gains up to 0.18 eV by exchange with itself.", "HSE06 often makes so wide a gap too narrow, by a few tenths of an eV or, in the widest, by over 2 eV, so levels may lie further from one edge or both than is given, and one just inside the true gap may be missed.", "This defect has no settled list of stable charges in HSE06 or DD-RSH-CAM, so the functionals aren't compared on those, or on whether it has donor or acceptor levels. No level has a value in two of them. These results aren't independent: each hybrid starts from r²SCAN's structures and spins and tries no other charge, and r²SCAN takes HSE06's band edges.", "Across a series of dopants between the atoms in this crystal, r²SCAN, HSE06 and DD-RSH-CAM agree on the trend of the levels that all three give as values. Among 9 dopants, 10 pairs of those levels have the same charges and lie at least 5% of the gap apart in some functional, and all three put 10 of these pairs in the same order. That leaves out any level that one of them doesn't settle, on which they may agree less. On whether a dopant can turn positive, negative, both or neither anywhere in the gap, they agree for 8 of the 9 whose stable charges all three give."]}, "run_times": {"this_property": ["Our DFT code, r²SCAN single point (7 atoms, 121 k-points): 4 s on 4 vCPUs (AMD EPYC).", "Our DFT code, HSE06 single point with band energies (7 atoms, 121 k-points, bands at 3 k-points): 31 s on 16 vCPUs (AMD EPYC).", "Our DFT code, r²SCAN single point with band energies (7 atoms, 432 k-points, bands at 4 k-points): 5 s on 4 vCPUs (AMD EPYC).", "Our DFT code, r²SCAN DFPT Γ-point phonons, permittivity and Born charges with their ground state (7 atoms, 256 k-points, further k-points of its own for the field's response): 15 s on 16 vCPUs (AMD EPYC).", "pydefect, finite-size charge corrections, 64 runs: 1 to 4 s each on 4 vCPUs, summing to 2.3 min.", "Its runs, timed or not, include those on the perfect crystal, and the semilocal search for the defect's structures."]}}